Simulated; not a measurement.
{"formula": "Tl4GeS4", "space_group": "Cc", "property": "spin–orbit splittings at the band edges", "method": {"name": "r²SCAN with spin–orbit coupling", "program": "dft", "known_error": "In our tests on 11 semiconductors with no atom heavier than tellurium, r²SCAN's split-off energies were typically 5% under the measured ones (in Carrier and Wei, arXiv:cond-mat/0403409), while its gaps are usually too narrow, and its spin splittings have had only one test against measurement (Sakano et al., arXiv:1205.3005)."}, "notes": ["The bands, and so the gap, were made self-consistent with spin–orbit coupling, with no atom moved.", "Coordinates of k are in the reciprocal axes of the conventional cell.", "The remaining notes are on the crystal's structure and ground state.", "The gap in r²SCAN+rVV10 is typically 20 to 30% too narrow, by our tests.", "With spin–orbit coupling a gap in r²SCAN+rVV10 is usually too narrow, so it needn't be nearer the real one than the gap without."], "values": {"r²SCAN_gap_without_the_coupling_eV": 1.96, "r²SCAN_gap_with_the_coupling_eV": 1.77, "valence_top_at": "near k = (0.67, 0, 0.1)", "conduction_bottom_at": "near k = (0.42, 0, −0.31)", "valence_spin_splitting_meV": 26, "valence_spin_splitting_coefficient_α_eV_Å": 0.11, "conduction_spin_splitting_meV": 67}, "measured": ["Measured on Tl4GeS4 (phase not stated): band gap 2.1 eV."], "structure": {"cell": {"a": 12.585, "b": 11.177, "c": 7.548, "beta": 112.21}, "sites": [["Tl", "4a", 0, 0.007, 0], ["Tl", "4a", 0.0919, 0.2939, 0.9849], ["Tl", "4a", 0.1627, 0.3714, 0.5048], ["Tl", "4a", 0.2978, 0.1136, 0.4102], ["Ge", "4a", 0.3719, 0.2121, 0.9559], ["S", "4a", 0.2009, 0.1444, 0.7662], ["S", "4a", 0.3459, 0.3602, 0.1311], ["S", "4a", 0.4582, 0.2812, 0.7704], ["S", "4a", 0.4701, 0.0606, 0.1367]], "relaxed_in": "r²SCAN+rVV10", "starting_structure": "a measured one from the Crystallography Open Database"}, "ground_state": {"method": "r²SCAN+rVV10", "program": "dft", "energy_above_hull_meV_per_atom": 0, "magnetic_order": "none"}, "notes_on_the_results": {"notes": ["Without the coupling, neither edge is a threefold level that lies clear of the other bands, so no split-off energy is given.", "Spins at the valence edge: the band's two branches lie 26 meV apart. The edge lies 0.168 Å⁻¹ from the zone-boundary point k = (1, 0, 0), where time reversal makes them meet, and 11 meV higher than the band there. Near that point they part by 2αk, with a linear coefficient α of 0.11 eV Å roughly across [1 0 3] and next to nothing along it. The spins turn the opposite way to k as k goes round the point, in Dresselhaus's pattern. Their component along any one axis makes up at most 57% of their squared length, with each direction of k weighted by its splitting squared. Rashba's pattern makes up 14% of the spins' squared length, with the same weights.", "Spins at the conduction edge: the band's two branches lie 67 meV apart, with their spins along [0 1 0]. The edge is a valley away from the k-points at which time reversal makes them meet, so it has no linear coefficient. Of such points the band comes nearest to the edge at Γ, 134 meV higher, near which its branches part by 2αk, with α of 1.22 eV Å along [0 1 0], 1.09 roughly along [1 0 0], and next to nothing at right angles to both."]}, "run_times": {"this_property": ["r²SCAN single point (18 atoms, 24 k-points): 16 s on 4 vCPUs (AMD EPYC).", "r²SCAN single point (18 atoms, 80 k-points): 13 s on 16 vCPUs (AMD EPYC).", "r²SCAN single point with band energies, 3 runs (18 atoms, 24 k-points): from 12 s (bands at 30 k-points) to 21 s (bands at 64 k-points) on 16 vCPUs (AMD EPYC), summing to 53 s.", "r²SCAN single point with band energies (18 atoms, 24 k-points, bands at 15 k-points): 36 s on 4 vCPUs (AMD EPYC).", "r²SCAN+SOC single point with band energies (18 atoms, 24 k-points, with a search for the band edges over many further k-points): 2.2 min on 16 vCPUs (AMD EPYC).", "Together these used 57 vCPU-minutes."]}}